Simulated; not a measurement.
{"formula": "Nb3Ni4Ge4", "space_group": "Immm", "property": "Bader charges", "method": {"name": "r²SCAN, with Bader's analysis of the density", "program": "our DFT code", "known_error": "In our tests on over 100 crystals, our DFT code's and VASP's mean charges of an element differed by 0.01 e in the median, and by about 0.3 e at most, in perchlorates, where our DFT code's match a calculation with all the electrons."}, "notes": ["Sites are numbered by element in the order of the structure's list, and are given only where an element's atoms differ by 0.05 e or more.", "A Bader charge is not an oxidation state: in a salt it's usually smaller, and in an alloy it also counts how the atoms share the space.", "Our own script averages the atoms' charges, and gives any maximum of the density on a bond between two like atoms of a non-metal or metalloid to those atoms.", "Electrons between the atoms, as in an electride, count as an atom's unless the density has a maximum there."], "caution": "The crystal's structure or ground state is in some doubt; see the notes after the results.", "values": {"mean_charges_e": {"Nb": 1.16, "Ni": -0.34, "Ge": -0.53}, "charges_of_unlike_sites_e": {"Ge1": -0.77, "Ge2": -0.29}, "mean_basin_volumes_Å3": {"Nb": 14.4, "Ni": 12.1, "Ge": 15.6}}, "structure": {"cell": {"a": 3.801, "b": 6.484, "c": 12.505}, "sites": [["Nb", "2a", 0, 0, 0], ["Nb", "4j", 0.5, 0, 0.3808], ["Ni", "8l", 0, 0.3008, 0.3227], ["Ge", "4h", 0, 0.2049, 0.5], ["Ge", "4i", 0, 0, 0.2155]], "relaxed_in": "r²SCAN", "starting_structure": "a calculated one from the Alexandria database"}, "ground_state": {"method": "r²SCAN", "program": "our DFT code", "energy_above_hull_meV_per_atom": 77, "magnetic_order": "ferromagnetic", "kind_of_order_is_decided_in_this_method": false}, "notes_on_the_results": {"notes": ["The remaining notes are on the crystal's structure and ground state.", "The magnetic order is undecided, since the lowest states are too close to rank with confidence. DFT often gives a metal weak moments that the real one lacks, so this one's may not be real."]}, "run_times": {"this_property": ["Our DFT code, r²SCAN single point with Bader charges (11 atoms, 648 k-points, spin-polarised): 53 s on 16 vCPUs (AMD EPYC)."]}}